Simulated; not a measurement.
{"formula": "GaS", "space_group": "P6_3/mmc", "property": "the gap in a hybrid whose share of exact exchange follows the crystal's screening", "method": {"name": "a dielectric-dependent hybrid, starting from the crystal as relaxed in r²SCAN+rVV10", "program": "dft", "run_in": "DD-r²SCANH with spin–orbit coupling", "in_general": "DD-r²SCANH is r²SCAN with a share 1/ε∞ of exact exchange at every range. Elements beyond Ni bring spin–orbit coupling, except beside some lanthanides. Zero-point motion, narrowing wide gaps by up to 1 eV, is omitted. Allowing for both, over 39 solids (Riemelmoser et al., 2026, Nat. Commun. 17, 8323) its mean error was 0.1 eV for gaps under 4.5 eV and 0.4 above. HSE06 rivals it only below 2 eV. The DFT code gives the permittivity and the levels, and our own scripts find the band edges among them.", "caveats": ["This hybrid has no fitted number, but its authors chose r²SCAN as its base by agreement with measured band gaps, and this crystal may have been among those compared."]}, "values": {"band_gap_by_DD-r²SCANH_in_eV": 2.78, "excess_of_the_least_direct_gap_over_the_band_gap_by_DD-r²SCANH_in_eV": 0.48, "electronic_permittivity_by_r²SCAN": 5.86}, "structure": {"cell": {"a": 3.579, "c": 15.565}, "sites": [["Ga", "4f", "1/3", "2/3", 0.1717], ["S", "4f", "1/3", "2/3", 0.6029]], "relaxed_in": "r²SCAN+rVV10", "starting_structure": "a measured one from the Crystallography Open Database"}, "notes_on_the_results": {"notes": ["The DFT code calculated the crystal as relaxed in r²SCAN+rVV10, with no atom moved, in the dielectric-dependent hybrid DD-r²SCANH, which here is r²SCAN with 17.1% exact exchange at every range.", "That share is the inverse of the electronic permittivity, which by perturbation theory in r²SCAN is 5.86, the mean of the principal values 4.84, 6.37 and 6.37.", "Band gap in DD-r²SCANH, with spin–orbit coupling: 2.78 eV, indirect, from Γ to M. The least direct gap is 3.26 eV, at Γ. Without the coupling the band gap is the same."]}, "run_times": {"this_calculation": ["r²SCAN DFPT permittivity and Born charges with their ground state (8 atoms, 128 k-points, 128-point k-mesh for the field's response in a reduced basis): 49 s on 16 vCPUs (Intel Xeon).", "r²SCAN-based global hybrid single point with band energies (8 atoms, 98 k-points, bands at 4 k-points): 46 s on 16 vCPUs (Intel Xeon).", "r²SCAN+SOC single point with band energies (8 atoms, 72 k-points, with a search for the band edges over many further k-points): 29 s on 16 vCPUs (Intel Xeon).", "r²SCAN-based global hybrid+SOC single point with band energies (8 atoms, 98 k-points, bands at 1 k-point): 2.1 min on 16 vCPUs (Intel Xeon).", "Together these used 67 vCPU-minutes."]}}